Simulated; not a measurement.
{"formula": "Co2SnGe", "space_group": "P2_1/c", "property": "plasma frequency and Fermi velocity", "method": {"name": "r²SCAN", "program": "The DFT code and BoltzTraP2 26.3.1", "known_error": "In our tests on 28 metals, its plasma frequencies missed the measured ones by 13% in the median and were mostly too high, most of all in the magnets Fe and FeSn, at 1.7 and 2.6 times the measured."}, "notes": ["BoltzTraP2 interpolated the bands from 666 irreducible k-points. The sums over the Fermi surface are at 300 K, without spin–orbit coupling. The plasma frequency is Drude's, unscreened. All electrons are taken to have one mean free path λ, which isn't calculated. Correlations that make electrons heavier are left out.", "The remaining notes are on the crystal's structure and ground state.", "r²SCAN puts the magnetic metals Cr, Fe and Co too low in energy beside many of their compounds, so one that has been made can seem unstable, most of all where that element is among its competing phases. r²SCAN puts grey tin, the reference for Sn, about 0.1 eV per atom too far below white tin, the metal (against the real difference in Mehl et al., arXiv:2010.07168). So a metal's formation energy can be about 0.1 eV too high for each Sn atom, as our fit to measured intermetallics also finds, with a wide scatter. That changes its energy above the hull only where elemental Sn is a competing phase."], "values": {"plasma_frequency_eV": 3.03, "rms_fermi_velocity_1e5_m_per_s": 2.85, "resistivity_times_mean_free_path_1e-16_ohm_m2": 16.4, "lowest_plasma_frequency_eV": 2.14, "highest_plasma_frequency_eV": 4.0, "resistivity_times_mean_free_path_along_best_axis_1e-16_ohm_m2": 10.1, "resistivity_times_mean_free_path_along_worst_axis_1e-16_ohm_m2": 27.4}, "structure": {"cell": {"a": 6.924, "b": 6.291, "c": 5.351, "beta": 90.16}, "sites": [["Co", "4e", 0.0904, 0.2119, 0.0047], ["Co", "4e", 0.3279, 0.7242, 0.4915], ["Sn", "4e", 0.3805, 0.0979, 0.278], ["Ge", "4e", 0.1183, 0.5525, 0.2041]], "relaxed_in": "r²SCAN", "starting_structure": "a calculated one from the Alexandria database"}, "ground_state": {"method": "r²SCAN", "program": "dft", "energy_above_hull_meV_per_atom": 98, "magnetic_order": "none"}, "notes_on_the_results": {"notes": ["The plasma frequency is 4.00 eV at 3° from a, 2.64 along b and 2.14 at 3° from the normal to the ab plane, with a root mean square of 3.03. On their own k-mesh, these sums have 0.63 states per eV and atom at the Fermi level.", "The resistivity times λ is 10.1 × 10⁻¹⁶ Ω m² at 4° from a, 20.9 along b and 27.4 at 4° from the normal to the ab plane, with a harmonic mean of 16.4."]}, "run_times": {"this_property": ["r²SCAN single point with band energies, 5 runs (16 atoms, 200 k-points): from 21 s (bands at 102 k-points) to 42 s (bands at 666 k-points) on 16 vCPUs (AMD EPYC), summing to 2.8 min.", "BoltzTraP2, band interpolation and Boltzmann transport, 3 runs (16 atoms, 8 bands): from 4 s (248 irreducible k-points) to 5 s (666 irreducible k-points) on 4 vCPUs (AMD EPYC), summing to 14 s.", "Together these used 45 vCPU-minutes."]}}